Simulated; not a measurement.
{"formula": "RuSbTe", "space_group": "P2_1/c", "property": "band gap", "method": {"name": "HSE06, without phonons or spin–orbit coupling, but for the values that name the coupling", "program": "dft"}, "notes": ["HSE06's band edges were sought on its k-mesh, at points where the ground state's bands lie at or near their edges, and where its own levels pointed to a narrower gap. So a place that symmetry doesn't fix is usually taken from those bands, and is only rough.", "The change that spin–orbit coupling makes to the gap is from HSE06 made self-consistent with it.", "Coordinates of k are in the reciprocal axes of the conventional cell."], "caution": "The crystal's structure or ground state is in some doubt; see the notes after the results.", "structure": {"cell": {"a": 6.648, "b": 6.565, "c": 6.712, "beta": 113.97}, "sites": [["Ru", "4e", 0.2233, 0.0003, 0.2062], ["Sb", "4e", 0.3591, 0.1396, 0.618], ["Te", "4e", 0.1538, 0.635, 0.3201]], "relaxed_in": "r²SCAN", "starting_structure": "a calculated one from the Materials Project"}, "values": {"band_gap_eV": 1.07, "gap_type": "indirect", "valence_top_at": "near k = (0.56, 0, −0.23)", "conduction_bottom_at": "Γ", "least_direct_gap_eV": 1.26, "least_direct_gap_at": "zone-boundary point k = (0.5, 0, 0)", "band_gap_with_spin_orbit_eV": 1.06, "least_direct_gap_with_spin_orbit_eV": 1.26}, "measured": ["Measured: band gap 0.5 eV.", "Measured: band gap 0.5 eV (thermal gap, from data above 500 K, resistivity vs temperature)."], "ground_state": {"method": "r²SCAN", "program": "dft", "energy_above_hull_meV_per_atom": 18, "band_gap_eV": 0.69, "band_gap_with_spin_orbit_eV": 0.69, "magnetic_order": "none"}, "notes_on_the_results": {"notes": ["The remaining notes are on the crystal's structure and ground state.", "The crystal lies 18 meV per atom above another structure of this formula, one from our own calculations in space group P2_1/c too but with its atoms arranged differently."], "on_the_method": {"known_error": "In our tests on 13 compounds of Ru, Rh or Os without moments, to which it gave under 2.3 eV, HSE06's gap was always wider than the measured one, by 0.35 eV on average."}}, "run_times": {"this_property": ["HSE06 single point with band energies, 2 runs (12 atoms): 19 s (20 k-points, bands at 2 k-points) and 46 s (64 k-points, bands at 4 k-points) on 16 vCPUs (AMD EPYC).", "HSE06 single point (12 atoms, 64 k-points): 2.1 min on 16 vCPUs (AMD EPYC).", "HSE06+SOC single point with band energies (12 atoms, 20 k-points, bands at 2 k-points): 2.0 min on 32 vCPUs (AMD EPYC).", "Together these used 1.9 vCPU-hours."]}}